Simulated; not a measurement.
{"material": "amorphous SiO₂/largely crystalline HfO₂ with an oxide layer of 75% Pb and 25% Th", "family": "dipole layers between amorphous silica and largely crystalline hafnia", "design": {"dopant": "Pb", "codopant": "Th", "share": 25}, "added_cations_1e14_per_cm2": {"Pb": 5.44, "Th": 1.81}, "method": "Learned potentials made this structure. NEP89 quenched the two films, and PET-MAD relaxed them, and then, with every mass set to 25 u, melted the middle of the stack at 5000 K, held it at 3200 K for 4.5 ps, cooled it to 1400 K in 9 ps and then to 100 K, and relaxed it. r²SCAN at 500 eV (PAW, Γ point, dipole correction) then relaxed it for up to 12 steps, towards 0.12 eV/Å. Atoms tagged 0 stayed where the potentials put them, and those tagged 2 moved as one body. The undoped stacks' and crystalline oxides' values were calculated beforehand in the DFT code, with the same PAW files. A threshold shift is the vacuum step of a blank, which is the same stack with a layer of HfO₂, less this stack's.", "check_against_measurements": "This method missed its check: for six elements, differences between mean shifts were 0.32 V off, where 0.25 was allowed and predicting no change gives 0.44. That supports a large change's direction, and not its size. The other quantities are unchecked. No measured shift was compared for Pb. No measured shift was compared for Th.", "limits": "There is no silicon channel, gate metal or fixed charge, and the layer was put at the interface by hand. The potentials have no explicit long-range electrostatics. PET-MAD's energies favour large dipoles more than r²SCAN's do, so it probably exaggerates differences between layers. The slab's free faces can set its gap. The melt's height is fixed by an assumed volume for each oxide, which the added thickness mostly repeats.", "note": "This is one small glass. Its step scatters from glass to glass by 0.6 to 1.2 V, depending on the layer, so only the mean of many is a prediction. A state's shares are as the DFT code divides it among the atoms, and another division would give other shares.", "zero_of_the_shifts": "The blank only adds HfO₂ to HfO₂, which should shift nothing, yet its vacuum step lies 0.26 ± 0.05 V from that of the stack with no layer, for an unknown cause. So the zero of these shifts is unsure by about that much, and those from the blank were mostly more negative than the measured ones.", "threshold_shift_of_all_cells_V": {"mean": -0.705, "standard_error": 0.078, "cells": 128, "mean_from_the_stack_with_no_layer": -0.44}, "r2SCAN": {"vacuum_step_hafnia_less_silica_eV": 0.123, "slab_gap_eV": 2.524, "highest_filled_state_shares": {"Si": 0.0, "O": 0.95, "Hf": 0.05, "Pb": 0.0, "Th": 0.0}, "lowest_empty_state_shares": {"Si": 0.01, "O": 0.37, "Hf": 0.03, "Pb": 0.59, "Th": 0.01}, "threshold_shift_V": -0.974, "largest_force_left_eV_per_angstrom": 0.12, "dopants": {"Pb": {"effective_coordination_number": 3.28, "oxygen_bond_angstrom": 2.314, "share_of_its_oxygens_on_Si": 0.29, "share_of_its_oxygens_on_Hf": 0.76}, "Th": {"effective_coordination_number": 6.52, "oxygen_bond_angstrom": 2.383, "share_of_its_oxygens_on_Si": 0.23, "share_of_its_oxygens_on_Hf": 0.69}}, "Si_O_Si_bridges": 44, "oxygens_on_one_Si": 8, "O_O_bonds": 0}, "structure_from_the_learned_potentials": {"cell_angstrom": [10.5, 10.5, 30.0], "elements": "Si O Si O O O O O O Si O O O O Si Si O Si O Si O O O O Si O Si Si O O Si O O Si Si Si O O O Si O Si O O O Si Si Si Si O O O O O O O O O O O Si Si O O Si O O Si O O O O O O O Hf Hf O O Hf O O O Hf O O Hf O Hf O O Hf O Hf O O Hf Hf O O Hf O O Hf O O O O Hf Hf Hf O O O O O Hf O Hf O O O O O O O O Hf Hf O O O Hf Hf Hf O O O O O O Hf Hf O O O O Pb Pb O O Pb Pb O O O Pb O Pb Th O Th", "tags": "000101000011010100011110011110011111011001010010000110010001110111100011112121111121212121212111112212112121222211122122222112111221221212221222111111111111111111", "positions_angstrom": [[9.522, 5.212, 6.71], [1.116, 10.161, 7.92], [8.882, 2.516, 6.703], [2.04, 9.591, 11.96], [2.77, 6.05, 5.877], [8.327, 3.044, 12.734], [8.828, 3.955, 5.926], [6.67, 3.954, 9.276], [2.35, 8.626, 5.995], [1.227, 9.735, 6.33], [0.138, 7.899, 12.795], [9.388, 5.506, 12.83], [7.623, 1.512, 6.436], [4.563, 8.259, 10.397], [9.323, 7.994, 6.649], [3.392, 4.41, 9.443], [2.025, 3.406, 5.615], [4.542, 7.228, 9.16], [2.175, 1.933, 7.665], [2.942, 0.278, 11.313], [8.449, 1.109, 10.951], [0.767, 1.816, 9.846], [2.381, 1.731, 11.857], [5.944, 7.46, 8.342], [6.15, 8.318, 6.962], [4.513, 0.086, 11.624], [9.189, 7.16, 12.498], [10.048, 7.959, 9.794], [2.848, 0.282, 9.704], [8.635, 5.38, 8.077], [1.447, 2.0, 6.208], [6.852, 9.581, 10.677], [6.209, 2.293, 11.251], [5.416, 9.236, 11.379], [9.354, 4.108, 12.017], [1.409, 2.765, 11.02], [1.71, 0.561, 5.487], [4.273, 3.095, 9.735], [3.316, 4.724, 14.949], [3.375, 7.465, 6.446], [9.518, 6.581, 5.867], [7.483, 1.756, 12.101], [7.717, 8.217, 6.542], [4.238, 5.755, 9.821], [3.365, 7.484, 8.071], [2.111, 4.739, 6.591], [1.532, 8.012, 11.929], [8.258, 4.146, 9.052], [6.875, 0.624, 7.602], [3.033, 4.495, 7.886], [9.944, 7.774, 8.155], [9.263, 1.483, 16.23], [0.296, 3.327, 12.067], [5.924, 9.937, 7.054], [8.842, 2.826, 8.301], [9.613, 9.478, 10.187], [4.935, 7.755, 5.99], [0.576, 4.932, 7.089], [10.242, 9.147, 5.961], [1.072, 7.712, 10.36], [8.217, 10.264, 10.069], [5.806, 2.666, 9.725], [5.98, 1.523, 8.594], [9.06, 7.124, 10.827], [3.643, 3.988, 16.385], [8.968, 4.305, 10.479], [5.484, 8.58, 12.842], [1.67, 0.915, 8.818], [10.326, 1.927, 6.331], [8.086, 10.448, 8.447], [2.105, 4.103, 10.405], [2.592, 7.065, 12.659], [4.474, 9.954, 15.93], [3.058, 4.279, 19.889], [1.54, 4.68, 24.508], [1.83, 10.255, 18.287], [8.546, 6.125, 22.978], [7.826, 2.666, 18.442], [4.228, 2.472, 16.374], [10.214, 7.616, 20.299], [8.349, 8.58, 19.589], [1.455, 0.793, 16.514], [6.788, 2.29, 22.502], [10.201, 2.066, 20.413], [1.534, 2.237, 24.445], [6.311, 0.606, 18.873], [3.289, 3.532, 24.084], [0.37, 3.605, 19.188], [6.79, 3.539, 24.089], [3.093, 1.47, 18.629], [5.043, 9.931, 24.505], [3.46, 2.324, 20.394], [10.287, 7.532, 22.487], [1.596, 5.379, 19.054], [10.206, 6.234, 18.748], [0.756, 9.048, 19.442], [4.818, 0.82, 17.434], [4.037, 8.017, 17.3], [6.793, 10.259, 22.691], [8.546, 9.937, 24.502], [6.834, 2.124, 20.289], [3.293, 5.003, 22.693], [2.109, 8.681, 16.83], [6.926, 7.25, 20.24], [10.29, 10.258, 22.681], [5.196, 6.31, 20.821], [3.288, 2.282, 22.497], [5.335, 3.382, 19.737], [5.044, 0.874, 22.982], [10.293, 8.786, 24.071], [1.541, 0.871, 22.97], [10.282, 2.286, 22.491], [7.021, 5.514, 18.966], [1.587, 1.373, 20.84], [5.163, 7.492, 15.571], [8.542, 2.244, 24.454], [5.044, 6.122, 22.981], [10.466, 1.07, 18.579], [3.295, 8.785, 24.075], [6.804, 7.538, 22.496], [3.297, 7.531, 22.492], [3.295, 10.255, 22.684], [5.037, 4.683, 24.513], [1.289, 6.313, 20.779], [4.805, 4.85, 17.148], [1.543, 7.489, 24.44], [5.029, 1.19, 20.943], [0.379, 2.621, 17.122], [8.83, 4.587, 19.027], [8.553, 7.494, 24.453], [6.792, 5.01, 22.699], [5.737, 7.536, 18.408], [8.541, 0.878, 22.976], [1.542, 6.117, 22.974], [4.809, 5.25, 19.161], [5.036, 2.24, 24.458], [8.613, 3.455, 20.647], [5.048, 7.49, 24.451], [8.542, 4.688, 24.509], [10.292, 5.004, 22.688], [3.148, 6.516, 18.4], [6.798, 8.787, 24.081], [10.289, 3.534, 24.08], [1.544, 9.931, 24.495], [8.085, 7.826, 13.425], [2.101, 4.091, 17.141], [8.548, 0.879, 20.704], [7.484, 2.971, 16.206], [1.089, 5.218, 15.022], [3.849, 9.671, 18.409], [0.599, 3.08, 15.073], [10.198, 1.334, 14.196], [2.402, 9.92, 15.01], [6.644, 0.77, 16.361], [8.588, 6.272, 20.84], [7.822, 8.85, 16.47], [7.068, 6.652, 16.684], [7.196, 0.771, 13.325], [4.557, 6.342, 13.454], [6.595, 9.482, 14.697], [9.48, 4.142, 17.087], [8.274, 10.488, 18.029]]}, "structure_after_r2SCAN": {"cell_angstrom": [10.5, 10.5, 30.0], "elements": "Si O Si O O O O O O Si O O O O Si Si O Si O Si O O O O Si O Si Si O O Si O O Si Si Si O O O Si O Si O O O Si Si Si Si O O O O O O O O O O O Si Si O O Si O O Si O O O O O O O Hf Hf O O Hf O O O Hf O O Hf O Hf O O Hf O Hf O O Hf Hf O O Hf O O Hf O O O O Hf Hf Hf O O O O O Hf O Hf O O O O O O O O Hf Hf O O O Hf Hf Hf O O O O O O Hf Hf O O O O Pb Pb O O Pb Pb O O O Pb O Pb Th O Th", "tags": "000101000011010100011110011110011111011001010010000110010001110111100011112121111121212121212111112212112121222211122122222112111221221212221222111111111111111111", "positions_angstrom": [[9.522, 5.212, 6.71], [1.116, 10.161, 7.92], [8.882, 2.516, 6.703], [2.116, 9.56, 11.88], [2.77, 6.05, 5.877], [8.33, 3.045, 12.676], [8.828, 3.955, 5.926], [6.67, 3.954, 9.276], [2.35, 8.626, 5.995], [1.227, 9.735, 6.33], [0.309, 7.798, 12.716], [9.509, 5.439, 12.782], [7.623, 1.512, 6.436], [4.575, 8.294, 10.353], [9.323, 7.994, 6.649], [3.402, 4.409, 9.442], [2.025, 3.406, 5.615], [4.542, 7.228, 9.16], [2.175, 1.933, 7.665], [3.009, 0.262, 11.262], [8.493, 1.142, 10.86], [0.769, 1.801, 9.838], [2.436, 1.709, 11.81], [5.944, 7.46, 8.342], [6.15, 8.318, 6.962], [4.578, 0.091, 11.566], [9.375, 7.062, 12.41], [10.138, 7.958, 9.771], [2.887, 0.296, 9.654], [8.635, 5.38, 8.077], [1.447, 2.0, 6.208], [6.906, 9.564, 10.63], [6.229, 2.274, 11.241], [5.47, 9.236, 11.334], [9.398, 4.051, 11.979], [1.447, 2.739, 10.999], [1.71, 0.561, 5.487], [4.284, 3.099, 9.732], [3.794, 4.413, 14.597], [3.375, 7.465, 6.446], [9.518, 6.581, 5.867], [7.537, 1.739, 12.048], [7.717, 8.217, 6.542], [4.25, 5.756, 9.809], [3.365, 7.484, 8.071], [2.111, 4.739, 6.591], [1.692, 7.952, 11.838], [8.258, 4.146, 9.052], [6.875, 0.624, 7.602], [3.033, 4.495, 7.886], [9.944, 7.774, 8.155], [9.761, 1.163, 15.942], [0.324, 3.255, 12.041], [5.924, 9.937, 7.054], [8.842, 2.826, 8.301], [9.657, 9.459, 10.191], [4.935, 7.755, 5.99], [0.576, 4.932, 7.089], [10.242, 9.147, 5.961], [1.181, 7.719, 10.267], [8.268, 10.257, 10.052], [5.815, 2.661, 9.729], [5.98, 1.523, 8.594], [9.202, 7.046, 10.758], [4.161, 3.684, 16.028], [9.012, 4.291, 10.45], [5.584, 8.552, 12.764], [1.67, 0.915, 8.818], [10.326, 1.927, 6.331], [8.086, 10.448, 8.447], [2.111, 4.096, 10.39], [2.794, 7.016, 12.5], [4.921, 9.723, 15.766], [3.598, 4.014, 19.57], [2.084, 4.388, 24.161], [2.336, 10.01, 18.08], [9.089, 5.832, 22.631], [8.373, 2.421, 18.12], [4.757, 2.175, 16.035], [10.729, 7.3, 19.969], [8.864, 8.271, 19.261], [1.976, 0.516, 16.279], [7.332, 1.997, 22.155], [10.732, 1.798, 20.091], [2.077, 1.944, 24.098], [6.875, 0.321, 18.616], [3.832, 3.24, 23.737], [0.9, 3.313, 18.845], [7.334, 3.247, 23.742], [3.607, 1.258, 18.305], [5.587, 9.638, 24.158], [3.994, 2.075, 20.081], [10.83, 7.24, 22.14], [2.123, 5.079, 18.725], [10.748, 5.946, 18.394], [1.209, 8.79, 19.157], [5.319, 0.584, 17.244], [4.506, 7.782, 17.085], [7.337, 9.967, 22.344], [9.09, 9.644, 24.156], [7.364, 1.864, 19.966], [3.837, 4.711, 22.346], [2.577, 8.429, 16.63], [7.444, 6.946, 19.909], [10.833, 9.966, 22.334], [5.744, 5.966, 20.48], [3.832, 1.99, 22.15], [5.855, 3.062, 19.304], [5.587, 0.581, 22.636], [10.837, 8.493, 23.724], [2.084, 0.578, 22.623], [10.825, 1.994, 22.144], [7.561, 5.234, 18.586], [2.131, 1.058, 20.478], [5.531, 7.252, 15.314], [9.085, 1.952, 24.107], [5.587, 5.829, 22.634], [10.969, 0.782, 18.282], [3.838, 8.492, 23.728], [7.347, 7.245, 22.149], [3.84, 7.238, 22.145], [3.839, 9.963, 22.337], [5.581, 4.39, 24.166], [1.821, 6.024, 20.431], [5.317, 4.557, 16.783], [2.086, 7.196, 24.093], [5.56, 0.939, 20.604], [0.896, 2.306, 16.818], [9.36, 4.304, 18.67], [9.096, 7.201, 24.106], [7.336, 4.717, 22.352], [6.22, 7.226, 18.108], [9.084, 0.585, 22.629], [2.086, 5.824, 22.627], [5.334, 4.958, 18.799], [5.58, 1.947, 24.111], [9.157, 3.193, 20.312], [5.592, 7.197, 24.104], [9.086, 4.395, 24.162], [10.835, 4.711, 22.342], [3.662, 6.209, 18.06], [7.342, 8.494, 23.734], [10.832, 3.241, 23.733], [2.088, 9.638, 24.148], [8.239, 7.736, 13.279], [2.624, 3.794, 16.796], [9.083, 0.611, 20.361], [7.948, 2.667, 15.905], [1.528, 4.843, 14.778], [4.348, 9.42, 18.232], [1.168, 2.682, 14.762], [10.612, 1.01, 13.918], [2.878, 9.654, 14.802], [7.131, 0.501, 16.137], [9.113, 5.968, 20.49], [8.3, 8.564, 16.221], [7.52, 6.365, 16.316], [7.324, 0.684, 13.206], [4.837, 6.224, 13.248], [6.945, 9.302, 14.533], [10.043, 3.86, 16.708], [8.817, 10.152, 17.777]]}, "run_times": ["melt and quench of 2 cells with the learned potential PET-MAD, 64 runs (162 atoms): 2,107 to 6,017 s each on 4 vCPUs (AMD EPYC, Intel Xeon).", "r²SCAN relaxation, 128 runs (162 atoms): 150 to 1,161 s each on 16 vCPUs (AMD EPYC, Intel Xeon).", "HSE06 single point, 4 runs (162 atoms): 513 to 1,019 s each on 16 vCPUs (AMD EPYC, Intel Xeon)."]}